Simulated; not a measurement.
{"formula": "Sc3Rh4Ga8", "space_group": "Fm-3m", "property": "electric field gradients and quadrupole couplings", "method": {"name": "r²SCAN", "program": "dft", "known_error": "In our tests on 74 crystals, 83 quadrupole couplings of various elements lay typically 10% from the measured ones, and within 25% four times in five, though small ones can be far off."}, "notes": ["The gradients are for atoms at rest. Vzz is the tensor's principal value of largest size. A coupling is the size of eQVzz/h, for the isotope's tabulated quadrupole moment Q (Stone, IAEA, INDC(NDS)-0833, 2021). A site's number counts its element's sites in the structure's order."], "caution": "Some of these results are doubtful; see the notes after them.", "values": {"sites": {"Sc": {"Vzz_1e21_V_per_m2": 1.14, "asymmetry": 0.0, "isotope": "45Sc", "quadrupole_coupling_size_MHz": 6.04, "highest_NQR_line_MHz": 1.3}, "Rh1": {"Vzz_1e21_V_per_m2": 0.0}, "Rh2": {"Vzz_1e21_V_per_m2": 0.0}, "Rh3": {"Vzz_1e21_V_per_m2": -4.55, "asymmetry": 0.4}, "Ga1": {"Vzz_1e21_V_per_m2": 11.3, "asymmetry": 0.0, "Vzz_axis": "along ⟨111⟩", "isotope": "69Ga", "quadrupole_coupling_size_MHz": 46.6, "highest_NQR_line_MHz": 23.3}, "Ga2": {"Vzz_1e21_V_per_m2": 3.48, "asymmetry": 0.0, "Vzz_axis": "along ⟨111⟩ (towards a neighbouring Rh)", "isotope": "69Ga", "quadrupole_coupling_size_MHz": 14.4, "highest_NQR_line_MHz": 7.2}}}, "structure": {"cell": {"a": 12.345}, "sites": [["Sc", "24e", 0.2265, 0, 0], ["Rh", "4a", 0, 0, 0], ["Rh", "4b", 0.5, 0.5, 0.5], ["Rh", "24d", 0, 0.25, 0.25], ["Ga", "32f", 0.1473, 0.1473, 0.1473], ["Ga", "32f", 0.373, 0.373, 0.373]], "relaxed_in": "r²SCAN", "starting_structure": "a calculated one from the Alexandria database"}, "ground_state": {"method": "r²SCAN", "program": "dft", "energy_above_hull_meV_per_atom": 36, "magnetic_order": "none"}, "notes_on_the_results": {"notes": ["By Löwdin's projections, Ga1's p orbital along the axis of Vzz holds 0.64 electrons, and the two across it 0.81 each on average; Ga2's p orbital along the axis of Vzz holds 0.70 electrons, and the two across it 0.78 each on average. These counts move charge from anions to cations, so they compare only between sites with like neighbours, and to about 0.03 electron. In our tests an imbalance of under 0.2 electron followed the gradient poorly.", "At Sc and Rh3, a coarser mesh of k-points may change the gradient by up to a quarter, or by 0.04 × 10²¹ V/m² where it is small."]}, "run_times": {"this_property": ["r²SCAN single point with electric field gradients (30 atoms, 6×6×6 k-mesh): 9 s on 16 vCPUs (AMD EPYC).", "r²SCAN single point with electric field gradients (30 atoms, 5×5×5 k-mesh): 55 s on 4 vCPUs (Intel Xeon).", "r²SCAN single point (30 atoms, 6×6×6 k-mesh): 14 s on 16 vCPUs (AMD EPYC).", "Together these used 9.8 vCPU-minutes."]}}